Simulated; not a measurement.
{"formula": "ZnTe", "space_group": "F-43m", "property": "the volume at which its energy is least, and the bulk modulus", "method": {"name": "AFQMC on the volume, starting from the crystal as relaxed in r²SCAN+rVV10", "program": "Our DFT code; VASP 6.6.1", "by_quantity": ["bulk modulus: AFQMC, under hydrostatic pressure; in a supercell of 8 atoms, carried to the infinite crystal by the RPA", "volume: AFQMC; in a supercell of 8 atoms, carried to the infinite crystal by the RPA"], "in_general": "Auxiliary-field quantum Monte Carlo (AFQMC), without a constraint, in a supercell of up to 168 electrons, carried to the infinite crystal by Hartree–Fock and the random-phase approximation (RPA). It takes three volumes, without vibrations. For twelve simple crystals its volumes lay 0.9% above the measurements in Goldzak et al. (2022) on average, and r²SCAN's 1.2%. Its bulk moduli missed by 2% (at most 8%), and r²SCAN's by 3%. Our DFT code does the random walk, with harder atomic datasets than a ground state's, at their own cutoff. VASP gives Hartree–Fock and the RPA. Our own scripts choose the supercells, extrapolate in the basis and the k-mesh, and add the parts.", "caveats": ["Our DFT code calculated the energy by auxiliary-field quantum Monte Carlo (AFQMC) at 25.45, 28.13 and 31.09 Å³ per atom, in a supercell of 8 atoms at one k-point, with a basis made from PBEsol's orbitals. VASP carried it to the infinite crystal by the random-phase approximation (RPA) on Hartree–Fock orbitals.", "The errors are judged from the walk's noise, and from our tests on other crystals against measurements and in larger supercells."]}, "notes": ["Our DFT code calculated the energy by auxiliary-field quantum Monte Carlo (AFQMC) at 25.45, 28.13 and 31.09 Å³ per atom, in a supercell of 8 atoms at one k-point, with a basis made from PBEsol's orbitals. VASP carried it to the infinite crystal by the random-phase approximation (RPA) on Hartree–Fock orbitals.", "The errors are judged from the walk's noise, and from our tests on other crystals against measurements and in larger supercells. The curve's shape is r²SCAN+rVV10's: the volume takes only its slope from AFQMC, and the bulk modulus its curvature too."], "structure": {"cell": {"a": 6.082}, "sites": [["Zn", "4a", 0, 0, 0], ["Te", "4c", 0.25, 0.25, 0.25]], "relaxed_in": "r²SCAN+rVV10", "starting_structure": "a measured one from the Crystallography Open Database"}, "values": {"volume_by_AFQMC_in_Å³_per_atom": 28.49, "correction_by_AFQMC_to_the_volume_in_%": 1.3, "bulk_modulus_by_AFQMC_in_GPa": 54}, "notes_on_the_results": {"notes": ["Volume by AFQMC: 28.49 ± 0.31 Å³ per atom, with the atoms at rest, which is 1.3% larger than r²SCAN+rVV10's 28.13. That makes a = 6.108 ± 0.022 Å.", "Bulk modulus by AFQMC: 54 ± 4 GPa, at that volume. On the same path r²SCAN+rVV10 gives 52 GPa, at its own volume.", "From the smallest volume to the largest, AFQMC's energy changes by −31 meV per atom, and r²SCAN+rVV10's by −6. Of AFQMC's, Hartree–Fock gives −262, the RPA's correlation 220 and the walk 11.", "Found in the same way, and set against r²SCAN+rVV10's, the volume with Hartree–Fock alone is far over 5% larger, and with the RPA on Hartree–Fock orbitals it is about 2% larger."], "on_the_method": {"uncertainty_of_the_calculation": {"bulk modulus": "4.0 GPa", "volume": "0.31 Å³ per atom"}}}, "run_times": {"this_calculation": ["Our DFT code, PBEsol ground state (2 atoms, 4×4×4 k-mesh): 3 s on 4 vCPUs (Intel Xeon).", "Our DFT code, r²SCAN+rVV10 relaxation in a fixed cell, 3 runs (2 atoms, 9×9×9 k-mesh, 1 step): 4 to 13 s each on 4 vCPUs (Intel Xeon), summing to 30 s.", "Our DFT code, free-projection AFQMC energy with its PBEsol orbitals, 3 runs (8 atoms, 1 k-point, 72 correlated electrons, 234 orbitals): from 14 min (statistical error of 0.9 meV per atom) to 36 min (statistical error of 1.1 meV per atom) on 32 vCPUs (Intel Xeon), summing to 71 min."]}}